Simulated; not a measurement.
{"formula": "Am8Sb3O8", "space_group": "C2/m", "property": "orbital make-up of the electronic states", "method": {"name": "r²SCAN, with Löwdin's projections of the states", "program": "our DFT code", "known_error": "In our tests on 61 crystals, our DFT code and VASP agreed within 0.05 eV on a centre and 1 point on a share nine times in ten, but another choice of orbitals often changes a share by 10 to 60% of itself, and typically moves a centre by 0.1 eV, or by 0.3 for an early metal's d and 0.7 for a metal's p."}, "notes": ["Our DFT code projects the states on free atoms' orbitals, made orthogonal by Löwdin's method, and our own script averages over energy, so counts and shares are approximate.", "A shell's centre is the mean energy of the middle 80% of its filled states, over all its element's atoms, and its marks are the means around their 10% and 90% points. Its count includes its share of the bonds, so a formally empty shell has one too.", "What a shell has below the lowest energy that is counted, as in the 2s bands of N, O and F, is left out, so its count can be short.", "Energies are from the Fermi level, and states are counted down to −12 eV, or −17 for Sb 5s. A shell may have gaps between its marks, so its centre is a mean and needn't be a level. Weight in a distant band can pull a mark far out, and the centre too.", "In reality the 5f states of Am are much changed by spin–orbit coupling and by correlation, which are left out, so their figures are only a rough guide.", "Densities of states are of both spins, and are converged to about 5%, except beside narrow peaks and in dips. Those at the Fermi level are averaged over about 0.1 eV, so beside a steep edge they take in its tail.", "The rest of the states lies in shells that aren't named, such as most elements' outer s, or in no orbital, as between the atoms. Most metals' empty p shells aren't projected on, so their neighbours' counts and shares take in part of that weight.", "The d shell of Am is wide enough to take in part of the neighbours' states, so its weight in the filled states and at the Fermi level can be too high.", "These states are calculated without spin–orbit coupling, which would split Sb 5p.", "The remaining notes are on the crystal's structure and ground state.", "Nearly all the compounds of Am from which the hull is built are copies of like elements' compounds, so a missing competing phase is likelier than usual.", "A partly filled 5f shell has several states in r²SCAN, and a calculation can end in one that is up to 0.1 eV per atom above the lowest, with another gap and another ranking of the magnetic orders. In our tests, r²SCAN's volumes for metals with moments on americium ran from 4 to 15% too large. In our tests against measurement, r²SCAN bound trivalent americium too weakly, by about 0.8 eV for each Am atom, and tetravalent by 0.4. So it can make americium divalent where it really isn't.", "The ground state's moments on americium are the spins alone, without the orbital moments that spin–orbit coupling brings. In trivalent americium, the usual kind, the orbital moment cancels the spin, so americium may really have no moment.", "DFT can miss strong correlation in the 5f bands of americium, so the real states at the Fermi level may be quite different.", "Without a U, r²SCAN can turn an insulating oxide or halide with moments into a metal.", "r²SCAN can give a metal moments that are too large, or that the real one lacks, and can choose the wrong order."], "structure": {"cell": {"a": 13.765, "b": 3.858, "c": 15.274, "beta": 108.23}, "sites": [["Am", "4i", 0.1212, 0, 0.6514], ["Am", "4i", 0.2842, 0, 0.9121], ["Am", "4i", 0.3552, 0, 0.5728], ["Am", "4i", 0.4555, 0, 0.1748], ["Sb", "2a", 0, 0, 0], ["Sb", "4i", 0.1734, 0, 0.2634], ["O", "4i", 0.1202, 0, 0.7978], ["O", "4i", 0.1675, 0, 0.5158], ["O", "4i", 0.2965, 0, 0.0666], ["O", "4i", 0.4722, 0, 0.3553]], "relaxed_in": "r²SCAN", "starting_structure": "a guess, made by putting other elements into another crystal's structure, with its cell estimated from like compounds, by learned potentials and a fit to DFT's volumes"}, "values": {"filled_shells": {"Am 6d": {"electrons_per_atom": 1.5, "centre_eV": -4.0, "lower_mark_eV": -7.3, "upper_mark_eV": -0.8}, "Am 5f": {"electrons_per_atom": 6.4, "centre_eV": -0.83, "lower_mark_eV": -2.1, "upper_mark_eV": -0.3}, "Sb 5s": {"electrons_per_atom": 1.5, "centre_eV": -8.76, "lower_mark_eV": -9.3, "upper_mark_eV": -6.6}, "Sb 5p": {"electrons_per_atom": 3.4, "centre_eV": -1.78, "lower_mark_eV": -3.1, "upper_mark_eV": -0.5}, "O 2p": {"electrons_per_atom": 4.7, "centre_eV": -4.56, "lower_mark_eV": -5.4, "upper_mark_eV": -3.4}}, "states_at_the_fermi_level_per_eV_per_atom": 0.79, "mean_states_per_eV_per_atom_in_ranges_from_the_fermi_level": {"−1.5 to 0 eV": 1.9, "−0.3 to 0 eV": 0.95, "0 to 0.3 eV": 0.72, "0 to 1.5 eV": 0.31}, "shares_at_the_fermi_level_percent": {"Am 5f": 73, "Sb 5p": 10, "O 2p": 7, "Am 6d": 7, "Sb 5s": 1, "the rest": 3}, "states_at_the_fermi_level_per_eV_per_atom_of_its_element": {"Am 6d": 0.12, "Am 5f": 1.36, "Sb 5s": 0.041, "Sb 5p": 0.49, "O 2p": 0.14}}, "ground_state": {"method": "r²SCAN", "program": "our DFT code", "energy_above_hull_meV_per_atom": 5, "magnetic_order": "ferromagnetic"}, "notes_on_the_results": {"notes": ["Within 1.5 eV of the Fermi level the density of states, per eV and atom and averaged over about 0.1 eV, is highest (3.92) at −0.80 eV. It stays above half of that from −1.03 to −0.53 eV. Within 1.5 eV of the Fermi level it is lowest (0.019) at the upper end of that range."]}, "run_times": {"this_property": ["Our DFT code, r²SCAN single point with density of states (19 atoms, 10×10×10 k-mesh, 18×18×18 k-mesh for the density of states, spin-polarised): 32 min on 16 vCPUs (Intel Xeon)."]}}